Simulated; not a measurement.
{"material": "Si₀.₆₂₅Ge₀.₃₇₅/Ge on Si₀.₂₅Ge₀.₇₅(110)", "family": "junctions of silicon, germanium and tin", "design": {"substrate": "Si0.25Ge0.75", "face": "110", "first": "Si0.625Ge0.375", "second": "Ge"}, "junction": "Si₀.₆₂₅Ge₀.₃₇₅/Ge on Si₀.₂₅Ge₀.₇₅(110)", "substrate": "Si0.25Ge0.75", "face": "110", "method": "VASP. Each layer is strained to the substrate's lattice and relaxed in r²SCAN+rVV10. Its band edges are HSE06's, plus the shift that spin–orbit coupling gives the valence edge in r²SCAN. A superlattice of the two, relaxed in r²SCAN, lines them up. An alloy's conduction edge is the centre of its lowest unfolded valley. Its valence edge comes from the centre of its cell's three top levels, split again by the standard three-band formula, with its parents' calculated splitting under this strain and the cell's own strength of spin–orbit coupling.", "check_against_measurements": {"summary": "Against 19 measured junctions on (001), the barrier for holes missed by 0.10 eV on average, which passed narrowly. Most were measured by only one laboratory each, 17 have pure silicon as one side, and only three differ in tin, by up to 10%. The four barriers for electrons all join silicon to alloys with at most 35% germanium, so those in germanium-rich or tin alloys are unchecked, as are junctions of germanium with its tin alloys, the (110) face and the gaps.", "properties": {"barrier for holes": {"bar": "met", "least_change_taken_as_resolved": "0.2 eV"}, "barrier for electrons": {"bar": "missed, with only four measured junctions against the six needed, though those were 0.05 eV off on average", "least_change_taken_as_resolved": "0.2 eV"}}}, "limits": "The atoms are at rest and the interfaces abrupt. Each layer is taken as coherent and uniform, whether or not it could be grown so. This method's gaps are mostly too small, by up to about 0.3 eV in cubic III–V compounds, 0.5 in cubic II–VI ones and 0.9 in ZnO, so it can close a narrow gap that is really open. Against the centre of the top levels in cells of 256 atoms, in r²SCAN without spin–orbit coupling, an alloy's valence edge was mostly within 0.04 eV, but up to 0.12 too low in alloys of very unlike anions, whose highest, partly localised level lay up to 0.18 above it. The small cell also mixes the valleys, so the conduction edge can lie 0.3 eV above the cell's lowest level, and is then uncertain by about 0.1.", "definition": "A barrier is the step in energy that a carrier meets in passing from the first layer into the second, as the mean of the superlattice's two interfaces. For electrons it is the second layer's conduction edge less the first's, and for holes the first layer's valence edge less the second's.", "barriers_eV": {"HSE06": {"electrons": 0.202, "holes": -0.42}, "HSE06 with spin–orbit coupling": {"electrons": 0.202, "holes": -0.495}}, "alignment_as_calculated": "of type II, with electrons in the first layer and holes in the second, whose edges lie 0.44 eV apart", "first_layer": {"material": "Si0.625Ge0.375", "cell": "one special quasirandom structure of 32 atoms", "unstrained_a_by_Vegards_law_A": 5.514, "mean_strain_in_plane_percent": 1.49, "strain_along_growth_axis_percent": -0.85, "mean_tensile_stress_in_plane_GPa": 3.2, "mean_bond_lengths_A": {"Ge–Ge": 2.454, "Si–Ge": 2.414, "Si–Si": 2.377}, "band_gap_eV": {"HSE06": 0.957, "HSE06 with spin–orbit coupling": 0.939}, "HSE06_valleys_above_conduction_edge_eV": {"Δ": [0.0, 0.0, 0.04], "X": [0.14, 0.12, 0.07], "L": [0.35, 0.35, 0.61, 0.6], "Γ": [1.49]}, "splitting_of_top_two_valence_bands_from_its_parents_under_this_strain_eV": 0.152, "small_cells_own_highest_level_above_the_valence_edge_eV": 0.015, "structure_before_relaxing": {"cell_A": [[7.914, 0.0, 0.0], [0.0, 11.192, 0.0], [0.0, 0.0, 7.729]], "symbols": ["Si", "Si", "Si", "Si", "Ge", "Si", "Si", "Si", "Si", "Si", "Si", "Ge", "Ge", "Si", "Ge", "Ge", "Si", "Si", "Si", "Si", "Ge", "Ge", "Ge", "Si", "Si", "Si", "Ge", "Ge", "Ge", "Ge", "Si", "Si"], "positions_A": [[0.0, 0.0, 0.966], [0.0, 1.399, 2.898], [1.978, 2.798, 2.898], [1.978, 4.197, 0.966], [0.0, 0.0, 4.831], [0.0, 1.399, 6.763], [1.978, 2.798, 6.763], [1.978, 4.197, 4.831], [0.0, 5.596, 0.966], [0.0, 6.995, 2.898], [1.978, 8.394, 2.898], [1.978, 9.793, 0.966], [0.0, 5.596, 4.831], [0.0, 6.995, 6.763], [1.978, 8.394, 6.763], [1.978, 9.793, 4.831], [3.957, 0.0, 0.966], [3.957, 1.399, 2.898], [5.935, 2.798, 2.898], [5.935, 4.197, 0.966], [3.957, 0.0, 4.831], [3.957, 1.399, 6.763], [5.935, 2.798, 6.763], [5.935, 4.197, 4.831], [3.957, 5.596, 0.966], [3.957, 6.995, 2.898], [5.935, 8.394, 2.898], [5.935, 9.793, 0.966], [3.957, 5.596, 4.831], [3.957, 6.995, 6.763], [5.935, 8.394, 6.763], [5.935, 9.793, 4.831]]}, "structure_after_relaxing": {"cell_A": [[7.914, 0.0, 0.0], [0.0, 11.192, 0.0], [0.0, 0.0, 7.731]], "symbols": ["Si", "Si", "Si", "Si", "Ge", "Si", "Si", "Si", "Si", "Si", "Si", "Ge", "Ge", "Si", "Ge", "Ge", "Si", "Si", "Si", "Si", "Ge", "Ge", "Ge", "Si", "Si", "Si", "Ge", "Ge", "Ge", "Ge", "Si", "Si"], "positions_A": [[0.005, 0.048, 0.975], [-0.007, 1.444, 2.874], [1.974, 2.79, 2.888], [1.97, 4.21, 0.971], [-0.023, 0.023, 4.824], [0.025, 1.423, 6.791], [1.952, 2.816, 6.776], [1.969, 4.157, 4.828], [-0.002, 5.585, 0.975], [0.025, 6.987, 2.873], [1.974, 8.339, 2.882], [1.972, 9.831, 1.005], [0.003, 5.577, 4.823], [-0.029, 6.981, 6.79], [1.952, 8.364, 6.782], [1.97, 9.771, 4.795], [3.955, 0.02, 0.995], [3.965, 1.441, 2.875], [5.94, 2.796, 2.884], [5.942, 4.232, 1.004], [3.982, -0.007, 4.803], [3.931, 1.424, 6.792], [5.962, 2.824, 6.78], [5.943, 4.178, 4.796], [3.957, 5.559, 0.995], [3.931, 6.984, 2.873], [5.939, 8.358, 2.908], [5.944, 9.838, 0.949], [3.952, 5.547, 4.801], [3.988, 6.982, 6.791], [5.962, 8.389, 6.757], [5.945, 9.776, 4.848]]}}, "second_layer": {"material": "Ge", "cell": "four atoms", "unstrained_a_by_Vegards_law_A": 5.65, "mean_strain_in_plane_percent": -0.96, "strain_along_growth_axis_percent": 0.44, "mean_tensile_stress_in_plane_GPa": -1.8, "mean_bond_lengths_A": {"Ge–Ge": 2.435}, "band_gap_eV": {"HSE06": 0.739, "HSE06 with spin–orbit coupling": 0.646}, "HSE06_valleys_above_conduction_edge_eV": {"L": [0.16, 0.16, -0.0, -0.0], "Δ": [0.27, 0.27, 0.18], "Γ": [0.26], "X": [0.47, 0.47, 0.29]}, "r2SCAN_splitting_of_top_two_valence_bands_eV": 0.071, "structure_before_relaxing": {"cell_A": [[3.957, 0.0, 0.0], [0.0, 5.596, 0.0], [0.0, 0.0, 4.018]], "symbols": ["Ge", "Ge", "Ge", "Ge"], "positions_A": [[0.0, 0.0, 1.005], [0.0, 1.399, 3.014], [1.978, 2.798, 3.014], [1.978, 4.197, 1.005]]}, "structure_after_relaxing": {"cell_A": [[3.957, 0.0, 0.0], [0.0, 5.596, 0.0], [0.0, 0.0, 4.013]], "symbols": ["Ge", "Ge", "Ge", "Ge"], "positions_A": [[0.0, 0.005, 1.003], [-0.0, 1.394, 3.01], [1.978, 2.803, 3.01], [1.978, 4.192, 1.003]]}}, "superlattice_before_relaxing": {"cell_A": [[7.914, 0.0, 0.0], [0.0, 11.192, 0.0], [0.0, 0.0, 31.514]], "symbols": ["Si", "Si", "Si", "Si", "Ge", "Si", "Si", "Si", "Si", "Si", "Si", "Ge", "Ge", "Si", "Ge", "Ge", "Si", "Si", "Si", "Si", "Ge", "Ge", "Ge", "Si", "Si", "Si", "Ge", "Ge", "Ge", "Ge", "Si", "Si", "Si", "Si", "Si", "Si", "Ge", "Si", "Si", "Si", "Si", "Si", "Si", "Ge", "Ge", "Si", "Ge", "Ge", "Si", "Si", "Si", "Si", "Ge", "Ge", "Ge", "Si", "Si", "Si", "Ge", "Ge", "Ge", "Ge", "Si", "Si", "Ge", "Ge", "Ge", "Ge", "Ge", "Ge", "Ge", "Ge", "Ge", "Ge", "Ge", "Ge", "Ge", "Ge", "Ge", "Ge", "Ge", "Ge", "Ge", "Ge", "Ge", "Ge", "Ge", "Ge", "Ge", "Ge", "Ge", "Ge", "Ge", "Ge", "Ge", "Ge", "Ge", "Ge", "Ge", "Ge", "Ge", "Ge", "Ge", "Ge", "Ge", "Ge", "Ge", "Ge", "Ge", "Ge", "Ge", "Ge", "Ge", "Ge", "Ge", "Ge", "Ge", "Ge", "Ge", "Ge", "Ge", "Ge", "Ge", "Ge", "Ge", "Ge", "Ge", "Ge"], "positions_A": [[0.005, 0.048, 0.975], [7.907, 1.444, 2.874], [1.974, 2.79, 2.888], [1.97, 4.21, 0.971], [7.891, 0.023, 4.824], [0.025, 1.423, 6.791], [1.952, 2.816, 6.776], [1.969, 4.157, 4.828], [7.912, 5.585, 0.975], [0.025, 6.987, 2.873], [1.974, 8.339, 2.882], [1.972, 9.831, 1.005], [0.003, 5.577, 4.823], [7.885, 6.981, 6.79], [1.952, 8.364, 6.782], [1.97, 9.771, 4.795], [3.955, 0.02, 0.995], [3.965, 1.441, 2.875], [5.94, 2.796, 2.884], [5.942, 4.232, 1.004], [3.982, 11.185, 4.803], [3.931, 1.424, 6.792], [5.962, 2.824, 6.78], [5.943, 4.178, 4.796], [3.957, 5.559, 0.995], [3.931, 6.984, 2.873], [5.939, 8.358, 2.908], [5.944, 9.838, 0.949], [3.952, 5.547, 4.801], [3.988, 6.982, 6.791], [5.962, 8.389, 6.757], [5.945, 9.776, 4.848], [0.005, 0.048, 8.706], [7.907, 1.444, 10.605], [1.974, 2.79, 10.619], [1.97, 4.21, 8.702], [7.891, 0.023, 12.556], [0.025, 1.423, 14.522], [1.952, 2.816, 14.507], [1.969, 4.157, 12.559], [7.912, 5.585, 8.706], [0.025, 6.987, 10.604], [1.974, 8.339, 10.613], [1.972, 9.831, 8.736], [0.003, 5.577, 12.554], [7.885, 6.981, 14.521], [1.952, 8.364, 14.514], [1.97, 9.771, 12.526], [3.955, 0.02, 8.727], [3.965, 1.441, 10.606], [5.94, 2.796, 10.615], [5.942, 4.232, 8.735], [3.982, 11.185, 12.534], [3.931, 1.424, 14.523], [5.962, 2.824, 14.512], [5.943, 4.178, 12.527], [3.957, 5.559, 8.726], [3.931, 6.984, 10.604], [5.939, 8.358, 10.64], [5.944, 9.838, 8.68], [3.952, 5.547, 12.533], [3.988, 6.982, 14.522], [5.962, 8.389, 14.488], [5.945, 9.776, 12.579], [0.0, 0.005, 16.466], [0.0, 1.394, 18.472], [1.978, 2.803, 18.472], [1.978, 4.192, 16.466], [0.0, 0.005, 20.479], [0.0, 1.394, 22.485], [1.978, 2.803, 22.485], [1.978, 4.192, 20.479], [0.0, 0.005, 24.491], [0.0, 1.394, 26.498], [1.978, 2.803, 26.498], [1.978, 4.192, 24.491], [0.0, 0.005, 28.504], [0.0, 1.394, 30.511], [1.978, 2.803, 30.511], [1.978, 4.192, 28.504], [0.0, 5.601, 16.466], [0.0, 6.99, 18.472], [1.978, 8.399, 18.472], [1.978, 9.788, 16.466], [0.0, 5.601, 20.479], [0.0, 6.99, 22.485], [1.978, 8.399, 22.485], [1.978, 9.788, 20.479], [0.0, 5.601, 24.491], [0.0, 6.99, 26.498], [1.978, 8.399, 26.498], [1.978, 9.788, 24.491], [0.0, 5.601, 28.504], [0.0, 6.99, 30.511], [1.978, 8.399, 30.511], [1.978, 9.788, 28.504], [3.957, 0.005, 16.466], [3.957, 1.394, 18.472], [5.935, 2.803, 18.472], [5.935, 4.192, 16.466], [3.957, 0.005, 20.479], [3.957, 1.394, 22.485], [5.935, 2.803, 22.485], [5.935, 4.192, 20.479], [3.957, 0.005, 24.491], [3.957, 1.394, 26.498], [5.935, 2.803, 26.498], [5.935, 4.192, 24.491], [3.957, 0.005, 28.504], [3.957, 1.394, 30.511], [5.935, 2.803, 30.511], [5.935, 4.192, 28.504], [3.957, 5.601, 16.466], [3.957, 6.99, 18.472], [5.935, 8.399, 18.472], [5.935, 9.788, 16.466], [3.957, 5.601, 20.479], [3.957, 6.99, 22.485], [5.935, 8.399, 22.485], [5.935, 9.788, 20.479], [3.957, 5.601, 24.491], [3.957, 6.99, 26.498], [5.935, 8.399, 26.498], [5.935, 9.788, 24.491], [3.957, 5.601, 28.504], [3.957, 6.99, 30.511], [5.935, 8.399, 30.511], [5.935, 9.788, 28.504]]}, "superlattice_after_relaxing": {"cell_A": [[7.914, 0.0, 0.0], [0.0, 11.192, 0.0], [0.0, 0.0, 31.514]], "symbols": ["Si", "Si", "Si", "Si", "Ge", "Si", "Si", "Si", "Si", "Si", "Si", "Ge", "Ge", "Si", "Ge", "Ge", "Si", "Si", "Si", "Si", "Ge", "Ge", "Ge", "Si", "Si", "Si", "Ge", "Ge", "Ge", "Ge", "Si", "Si", "Si", "Si", "Si", "Si", "Ge", "Si", "Si", "Si", "Si", "Si", "Si", "Ge", "Ge", "Si", "Ge", "Ge", "Si", "Si", "Si", "Si", "Ge", "Ge", "Ge", "Si", "Si", "Si", "Ge", "Ge", "Ge", "Ge", "Si", "Si", "Ge", "Ge", "Ge", "Ge", "Ge", "Ge", "Ge", "Ge", "Ge", "Ge", "Ge", "Ge", "Ge", "Ge", "Ge", "Ge", "Ge", "Ge", "Ge", "Ge", "Ge", "Ge", "Ge", "Ge", "Ge", "Ge", "Ge", "Ge", "Ge", "Ge", "Ge", "Ge", "Ge", "Ge", "Ge", "Ge", "Ge", "Ge", "Ge", "Ge", "Ge", "Ge", "Ge", "Ge", "Ge", "Ge", "Ge", "Ge", "Ge", "Ge", "Ge", "Ge", "Ge", "Ge", "Ge", "Ge", "Ge", "Ge", "Ge", "Ge", "Ge", "Ge", "Ge", "Ge"], "positions_A": [[0.004, 0.025, 0.995], [7.908, 1.446, 2.871], [1.976, 2.786, 2.901], [1.98, 4.22, 1.01], [7.89, 0.022, 4.818], [0.025, 1.421, 6.783], [1.952, 2.814, 6.772], [1.968, 4.156, 4.831], [7.917, 5.559, 0.992], [0.024, 6.983, 2.868], [1.976, 8.332, 2.865], [1.98, 9.831, 0.989], [0.003, 5.575, 4.818], [7.884, 6.979, 6.783], [1.951, 8.363, 6.771], [1.969, 9.769, 4.779], [3.953, 0.03, 0.99], [3.964, 1.446, 2.87], [5.938, 2.795, 2.875], [5.934, 4.231, 0.997], [3.983, 11.181, 4.791], [3.929, 1.421, 6.779], [5.962, 2.821, 6.769], [5.944, 4.177, 4.786], [3.954, 5.563, 0.988], [3.933, 6.983, 2.867], [5.938, 8.352, 2.913], [5.934, 9.853, 0.978], [3.952, 5.542, 4.793], [3.989, 6.98, 6.78], [5.963, 8.388, 6.755], [5.946, 9.774, 4.847], [0.004, 0.046, 8.697], [7.907, 1.447, 10.59], [1.974, 2.79, 10.603], [1.97, 4.209, 8.691], [7.891, 0.017, 12.53], [0.023, 1.418, 14.484], [1.951, 2.788, 14.463], [1.969, 4.154, 12.54], [7.912, 5.582, 8.695], [0.026, 6.981, 10.592], [1.974, 8.333, 10.607], [1.972, 9.829, 8.729], [0.004, 5.57, 12.539], [7.882, 7.001, 14.482], [1.95, 8.363, 14.503], [1.971, 9.774, 12.517], [3.955, 0.019, 8.716], [3.965, 1.443, 10.59], [5.94, 2.797, 10.598], [5.941, 4.232, 8.721], [3.982, 11.18, 12.512], [3.932, 1.42, 14.49], [5.963, 2.797, 14.468], [5.943, 4.179, 12.508], [3.956, 5.556, 8.713], [3.931, 6.978, 10.593], [5.94, 8.351, 10.636], [5.944, 9.835, 8.679], [3.951, 5.541, 12.521], [3.989, 7.004, 14.486], [5.963, 8.391, 14.471], [5.945, 9.781, 12.568], [-0.0, 0.031, 16.444], [-0.0, 1.393, 18.473], [1.976, 2.81, 18.454], [1.966, 4.183, 16.424], [0.001, 0.007, 20.483], [-0.0, 1.395, 22.492], [1.978, 2.807, 22.488], [1.98, 4.192, 20.472], [0.001, 0.009, 24.502], [0.0, 1.392, 26.516], [1.979, 2.804, 26.516], [1.978, 4.191, 24.503], [-0.0, 0.012, 28.531], [0.003, 1.4, 30.548], [1.979, 2.833, 30.556], [1.979, 4.194, 28.524], [-0.005, 5.628, 16.448], [0.002, 6.991, 18.475], [1.976, 8.406, 18.488], [1.969, 9.789, 16.482], [-0.0, 5.602, 20.481], [0.0, 6.989, 22.491], [1.978, 8.4, 22.496], [1.98, 9.79, 20.493], [-0.0, 5.604, 24.504], [-0.0, 6.993, 26.511], [1.979, 8.404, 26.506], [1.978, 9.789, 24.501], [-0.001, 5.607, 28.521], [0.002, 6.966, 30.552], [1.979, 8.398, 30.521], [1.978, 9.786, 28.515], [3.959, -0.003, 16.47], [3.957, 1.392, 18.475], [5.938, 2.805, 18.48], [5.944, 4.193, 16.474], [3.956, 0.011, 20.488], [3.957, 1.397, 22.496], [5.936, 2.807, 22.496], [5.934, 4.192, 20.487], [3.957, 0.008, 24.504], [3.957, 1.392, 26.515], [5.936, 2.803, 26.516], [5.936, 4.192, 24.507], [3.957, 0.012, 28.529], [3.955, 1.4, 30.544], [5.935, 2.83, 30.555], [5.936, 4.19, 28.524], [3.958, 5.593, 16.474], [3.955, 6.99, 18.477], [5.938, 8.404, 18.464], [5.947, 9.774, 16.436], [3.957, 5.605, 20.487], [3.957, 6.99, 22.496], [5.936, 8.401, 22.486], [5.934, 9.789, 20.476], [3.957, 5.603, 24.505], [3.958, 6.993, 26.511], [5.936, 8.405, 26.503], [5.936, 9.79, 24.495], [3.959, 5.606, 28.519], [3.956, 6.966, 30.548], [5.935, 8.396, 30.527], [5.936, 9.784, 28.516]]}, "run_times": ["r²SCAN+rVV10 relaxation of a strained layer in VASP, 2 runs (4 to 32 atoms): 127 to 828 s each on 16 vCPUs (AMD EPYC, Intel Xeon).", "r²SCAN and HSE06 levels of a strained layer in VASP, 2 runs (4 to 32 atoms): 254 to 1,084 s each on 16 vCPUs (AMD EPYC).", "r²SCAN levels of a strained layer, without and with spin–orbit coupling, in VASP, 2 runs (4 to 32 atoms): 65 to 660 s each on 16 vCPUs (AMD EPYC).", "r²SCAN relaxation of the superlattice in VASP (128 atoms): 2,909 s on 60 vCPUs (AMD EPYC)."]}